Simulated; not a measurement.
{"formula": "MgPd5Ga", "space_group": "P4/mmm", "property": "optical response and colour of a metal", "method": {"name": "r²SCAN", "program": "dft", "known_error": "In our tests on 21 metals, its reflectance near 633 nm missed the measured one by 4 percentage points in the median, but by 19 to 28 in copper, TiN and AuAl₂, and in an earlier test by 38 in VN."}, "notes": ["The spectrum is that of independent particles, without local fields or spin–orbit coupling. The free electrons' damping isn't calculated, but taken as 0.1 eV. The transitions between bands are smeared by 0.1 eV, and their lifetimes, which would smooth peaks and dips, are left out.", "A reflectance is a flat surface's at normal incidence, and the colour is that of its mirror reflection in daylight. They and ε are means over polarisations. The film is free-standing and has that mean ε, and the sunlight is AM1.5G. The sphere is far smaller than the wavelength, and a value for a range is a mean over photon energy.", "The lowest plasmon is taken as the first energy at which ε₁ rises through zero with an ε₂ under 2, or under 5 if that zero is sharp."], "values": {"unscreened_plasma_energy_of_free_electrons_eV": 5.06, "least_unscreened_plasma_energy_over_polarisations_eV": 4.8, "polarisation_of_plasmon_and_onset": "none, as they are those of the mean ε", "lowest_plasmon_eV": null, "interband_onset_eV": null, "reflectance_percent": {"450 nm": 54, "550 nm": 58, "633 nm": 59, "650 nm": 59}, "permittivity_at_633_nm": {"ε1": -5.0, "ε2": 20}, "interband_ε2": {"0.5 eV": 47, "0.75 eV": 32, "1 eV": 23, "1.25 eV": 22, "1.5 eV": 22, "2 eV": 19, "3 eV": 10, "5 eV": 4.6}, "plasmonic_quality_−ε1/ε2_at_633_nm": 0.25, "colour_CIELAB": {"L*": 81, "a*": 0, "b*": 4, "C*": 4}, "sunlight_absorbed_by_an_opaque_piece_percent": 39, "daylight_through_a_10_nm_film_percent": 26, "width_of_hyperbolic_range_eV": 0.0, "absorption_of_a_small_sphere_in_water_um2_per_um3": {"400 to 700 nm": 19, "700 to 1350 nm": 5.9}, "mean_interband_ε2_from_800_to_2500_nm": 27}, "structure": {"cell": {"a": 4.079, "c": 6.643}, "sites": [["Mg", "1a", 0, 0, 0], ["Pd", "1c", 0.5, 0.5, 0], ["Pd", "4i", 0, 0.5, 0.2818], ["Ga", "1d", 0.5, 0.5, 0.5]], "relaxed_in": "r²SCAN", "starting_structure": "a calculated one from the Alexandria database"}, "ground_state": {"method": "r²SCAN", "program": "dft", "energy_above_hull_meV_per_atom": 76, "magnetic_order": "none"}, "notes_on_the_results": {"notes": ["The free electrons' plasma energy is 5.06 eV (5.2 across c and 4.8 along c). The mean ε₁ first rises through zero at 6.86 eV, but with an ε₂ of 2.7 that is too damped to count as a plasmon. With such a loss a zero counts only if its width is under a fifth of its energy, and this one's width is 4.11 eV. The mean ε has no plasmon up to 24 eV.", "The mean ε₂ of the transitions between bands is already over 1 at 0.3 eV, the lowest energy that is looked at, so no onset is given.", "At 633 nm, depending on the polarisation, it reflects 60% across c and 56% along c, a contrast of 4 points.", "The absorption of a small sphere of it in water has no strong, clear peak between 0.5 and 5 eV, but rises to 103 μm² per μm³ by 5 eV. The sphere's plasmon needs ε₁ near −3.5 and a small ε₂."]}, "run_times": {"this_property": ["r²SCAN single point with independent-particle optics (7 atoms, 512 k-points, 117 bands, k·p interpolation between the k-points): 55 s on 4 vCPUs (AMD EPYC)."]}}